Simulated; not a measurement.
{"formula": "Mn2Fe", "space_group": "C2/c", "property": "magnetic ground state among collinear orders", "method": {"name": "r²SCAN", "program": "dft", "known_error": "On metals of V to Ni other than oxides and halides in our tests, it told rightly whether a magnet has a net moment or is an antiferromagnet in 82 of 96, made strong magnets' net moments 14% too large on average, and gave moments to 13 of 22 that have no magnetic order. Its competing phases and elements may have used any of our builds. Put on one zero, their energies agreed within 0.13 meV per atom in nine of ten, but about one magnetic run in fifty ended in another state."}, "notes": ["The moments are spins alone, and a site's is that within a sphere whose radius is about 0.4 of its atom's shortest bond.", "r²SCAN puts the magnetic metals Cr, Fe and Co too low in energy beside many of their compounds, so one that has been made can seem unstable, most of all where that element is among its competing phases.", "Plain r²SCAN's moments in the antiferromagnetic metals that we tested were about right where the measured ones are large, but 1 to 2 μB too high where those are about 2 μB or less. Plain r²SCAN also gives moments, small or large, to many metals that have no magnetic order.", "r²SCAN's large moments on Mn made several metals' volumes over 5% too large in our tests."], "caution": "Some of these results are doubtful; see the notes after them.", "structure": {"cell": {"a": 7.988, "b": 4.529, "c": 5.03, "beta": 121.46}, "sites": [["Mn", "8f", 0.1669, 0.0885, 0.252], ["Fe", "4e", 0, 0.579, 0.25]], "relaxed_in": "r²SCAN", "starting_structure": "a calculated one from the Alexandria database"}, "values": {"magnetic_order": "antiferromagnetic", "kind_of_order_is_decided_in_this_method": true, "net_moment_μB_per_formula_unit": 0.0, "site_moments_μB": {"Mn": [3.44, -3.44], "Fe": [2.27, -2.27]}, "list_of_orders": [{"order": "the ground state's order (spins opposed in all of the Mn–Mn pairs at 2.58 Å, half of the Fe–Mn pairs at 2.59 Å, half of the Fe–Fe pairs at 2.61 Å and 3/4 of the Fe–Mn pairs at 2.63 Å)", "energy_meV_per_magnetic_atom": -68}, {"order": "spins opposed in none of the Mn–Mn pairs at 2.58 Å, none of the Fe–Mn pairs at 2.59 Å, all of the Fe–Fe pairs at 2.61 Å and half of the Fe–Mn pairs at 2.63 Å", "energy_meV_per_magnetic_atom": -16.9}, {"order": "spins opposed in none of the Mn–Mn pairs at 2.58 Å, all of the Fe–Mn pairs at 2.59 Å, all of the Fe–Fe pairs at 2.61 Å and half of the Fe–Mn pairs at 2.63 Å", "energy_meV_per_magnetic_atom": -5.3}, {"order": "parallel spins (3.0 μB on Fe)", "energy_meV_per_magnetic_atom": 0}, {"order": "Fe opposed to Mn (spins opposed in none of the Mn–Mn pairs at 2.58 Å, all of the Fe–Mn pairs at 2.59 Å, none of the Fe–Fe pairs at 2.61 Å and all of the Fe–Mn pairs at 2.63 Å) (2.8 μB on Fe)", "energy_meV_per_magnetic_atom": 142}]}, "ground_state": {"method": "r²SCAN", "program": "dft", "energy_above_hull_meV_per_atom": 133}, "notes_on_the_results": {"notes": ["By their coarse meshes of k-points, the list's energies can be several meV off.", "Another structure of this formula, one from Alexandria in space group I4/mmm, lies 83 meV per atom below the crystal.", "Spins are opposed in all of the Mn–Mn pairs at 2.58 Å and in half of the Fe–Mn pairs at 2.59 Å.", "This is the lowest state found from 35 collinear starts. The list's distances and energies, per Mn or Fe atom, are from rougher runs with fewer k-points, on one structure close to the final one. With the two compared states relaxed and with the full k-points, this state lies 224 meV per Mn or Fe atom below the state that parallel spins led to. Some spins of a parallel start turned over by themselves, so there is no relaxed parallel state to compare with. The list leaves out further states, from +28 up.", "In its magnetic order, a distortion strains the crystal by up to 2.4% and shifts atoms by up to 0.05 Å, which is averaged out in the structure that is given."]}}